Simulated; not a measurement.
{"formula": "PtAs2", "space_group": "Pa-3", "property": "sound speeds, the Debye temperature, and rough estimates of the thermal conductivity", "method": {"name": "Christoffel's equation for sound, starting from the crystal as relaxed in PBEsol", "program": "dft", "run_in": "PBEsol", "by_quantity": ["Debye temperature, longitudinal speed of sound, transverse speed of sound: PBEsol, from the elastic constants"], "in_general": "The elastic constants, from strained cells in the ground state's own method, give the speeds and the Debye temperature. Cahill's model gives the conductivity of a glass, and Slack's formula a rough one for the crystal, with no scattering calculated and the anharmonicity guessed from Poisson's ratio. In our test on 51 measured crystals, with r²SCAN's elastic constants, Slack's was typically off by a factor of 2.6, either way. The ground state's own program gives the stresses. Our own scripts fit the elastic constants to them, and apply the published formulas."}, "structure": {"cell": {"a": 5.98}, "sites": [["Pt", "4a", 0, 0, 0], ["As", "8c", 0.383, 0.383, 0.383]], "relaxed_in": "PBEsol", "starting_structure": "a measured one from the Crystallography Open Database"}, "values": {"longitudinal_sound_speed_of_a_polycrystal_in_km/s": 5.1, "shear_sound_speed_of_a_polycrystal_in_km/s": 2.93, "Debye_mean_of_the_sound_speeds_in_km/s": 3.23, "highest_sound_speed_in_any_direction_in_km/s": 5.51, "lowest_sound_speed_in_any_direction_in_km/s": 2.63, "acoustic_impedance_of_a_polycrystal_in_MRayl": 54.6, "Debye_temperature_from_the_elastic_constants_in_K": 369, "least_lattice_thermal_conductivity_at_300_K_by_Cahill's_model_in_W/(m_K)": 0.81, "lattice_thermal_conductivity_at_300_K_by_Slack's_formula_in_W/(m_K)": 13.3}, "notes_on_the_results": {"notes": ["Sound, from the elastic constants by the DFT code's PBEsol: in a polycrystal 5.10 km/s lengthwise and 2.93 in shear, from a bulk modulus of 156 GPa, a shear modulus of 92.1 GPa and a density of 10.71 g/cm³. Its acoustic impedance is 54.6 MRayl.", "The three waves' speeds in km/s are 5.51, 2.63 and 2.63 along a. Over all directions they range from 2.63 to 5.51.", "Debye temperature: 369 K, from a mean speed of 3.23 km/s, which is over the single crystal's directions and weights the slowest waves most.", "Cahill's model gives 0.81 W/(m K) at 300 K for the conductivity that its lattice would have as a glass, which is roughly the least that it could have.", "Slack's formula gives 13 W/(m K) at 300 K, for 12 atoms in the primitive cell and a Grüneisen parameter of 1.51, which is only guessed from Poisson's ratio, 0.25. No scattering of phonons was calculated."]}, "run_times": {"this_calculation": ["PBEsol relaxation in a fixed cell for the elastic constants, 2 runs (12 atoms, 12×12×12 k-mesh, 4 steps): 2.4 to 3.3 min each on 16 vCPUs (Intel Xeon)."]}}